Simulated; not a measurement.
{"step": "RuO3* → RuO2* + O*", "covered_by": "N*, 6 in the cell, or 5.9 a nm²", "face": "Ru(0001)", "about": "Part of a network of reactions for the thermal atomic layer deposition of Ru on itself. The slab was cut from the crystal at rev-vdW-DF2's lattice (a = 2.711, c = 4.276 Å), and is 6.4 Å thick, with its lowest 50% of atoms held. In rev-vdW-DF2's tests of this slab with Cl, CO and an adatom, a finer k-mesh than the energies' moved an energy of adsorption by up to 0.01 eV (0.5%), a wider cell (where the site was the same) by 0.01 eV (0.6%), and more held layers by 0.07 eV (3.3%), where the percentages are of those energies' mean size.", "method": "Plane-wave PAW DFT in our DFT code. rev-vdW-DF2 made the structures and vibrations, from starts that learned potentials proposed, and r²SCAN+rVV10, optB88-vdW and RPBE are single points on those structures. optB88-vdW is close kin to rev-vdW-DF2, so their agreement shows little. RPBE has no dispersion, so it binds large fragments too weakly, to the slab and to each other. A star marks what is adsorbed. Energies are electronic, with no zero-point energy unless they say so. PET-MAD ran with D3 dispersion. The slab is Ru64, with its lowest 32 atoms held, in a cell of 1.02 nm² by 22.5 Å, with a dipole correction. Its k-mesh is 2×2 shifted for structures and 3×3 shifted for energies, which are extrapolated from a Gaussian smearing of 0.2 eV. Each energy had a search for lower electronic states. rev-vdW-DF2's also tested for a magnet, and the other methods have spin only where it found one. In a bond or a structure the slab's atoms are marked (s) and the layer's (l), and z is from the slab's highest atom under the layer alone. Atoms count as bonded within 1.22 times the sum of their covalent radii plus 0.1 Å, and hollows of different stacking aren't told apart. Wavenumbers are with the slab held still, so by the reduced mass the stretch of a bond to one of its atoms is too low, by up to about half where that atom is much the lighter. The layer is held still too, so the stretch of a heavy atom's bond to one of its light atoms can be several times too low. The layer's copies are spectators, and whatever the equation names is added to them. Every structure has that same count, which stay whole on the slab but are arranged anew, and its energy is taken against the layer alone, as its own search arranged it, which needn't be the lowest way. What is added can squeeze the spectators into the rest of a small cell, which can cost more than on a wide face at this coverage. Only a metal atom that is added, bare or in a complex, may bond to spectators, and not if one of its ligands is their like. Any other bond to one counts as another species, and so as another step. Whether such a layer would form, or last at a process's temperature, isn't tested here. Each reactant and product is at its lowest found, in a cell of its own with the whole layer.", "the_layer_alone_in_rev-vdW-DF2": {"copies_by_their_bonds": {"N to 3 Ru": 6}}, "search": "The learned potential PET-MAD began 18 scans and 40 guesses with the bonds half made, tried tops in 112 further arrangements of the spectators, and refined the lowest. DFT tried 2 of its lowest paths, and a lower one may exist. Moves between sites, of the spectators too, are taken to be faster than the step.", "known_errors": ["Against 15 barriers of small molecules on Ru, Rh, Ir and NiAl, derived from measurements (three are those of functionals that match molecular beams, one of them RPBE), the mean absolute error was 0.41 eV (46% of the mean size) in rev-vdW-DF2, 0.50 (55%) in r²SCAN+rVV10, 0.35 (39%) in optB88-vdW and 0.16 (18%) in RPBE. On average rev-vdW-DF2 put the 7 from the gas 0.56 eV (77%) too low, the 5 splittings on the surface 0.29 eV (31%) too low and the 3 recombinations 0.28 eV (22%) too high. In rev-vdW-DF2, 29 differences between them of over 0.2 eV (0.87 on average) were 58% off, and 86% had the right sign. So rev-vdW-DF2 missed our pass mark (0.2 eV and 25%, with differences under 50% off and 85% right in sign). RPBE met it. Trends between faces are barely tested. No measured case had a halogen, a precursor or a large ligand, or was on Mo or a silicide.", "In all 26 whole reactions that were checked against tabulated enthalpies (of metal halides, carbonyls and RuO₄), all four methods put the way from the gaseous precursor to the film too far uphill, by a mean 1.6 to 1.9 eV a molecule (47% to 57% of the mean size). Their spread doesn't show this error, and how it's shared among the steps is unknown.", "That check is of clean faces. Among spectators only two values were checked, water's binding among O on Ru and CO's barrier to burning among O on Rh (with 0.44 of a layer, against the measured 0.5), and the mean absolute error was 0.18 eV (20% of the mean size) in rev-vdW-DF2, 0.33 (37%) in r²SCAN+rVV10, 0.18 (21%) in optB88-vdW and 0.27 (30%) in RPBE. These are too few for a pass.", "A lower arrangement may exist. A fragment that is no step's reactant has seldom had such a start.", "Of 161 random states and tops on covered faces, a search twice as long from another seed found one lower by over 0.1 eV for 29 (18%), by 1.12 eV at most, and only a higher one for 25. It found one for 1 of the 2 that had none.", "In 14 random cases with no spin in the narrower cells, VASP's r²SCAN+rVV10 gave the saddles' heights over their two ends within 0.008 eV of this program's on average (1.0% of their mean size), and 0.04 eV at worst."], "outcome": "The top is a saddle that was converged on DFT's forces, with a negative curvature along its mode. DFT relaxations from its two sides gave the structures before and after it. Those could stop at 0.05 eV/Å, so either may be a shelf and no true minimum.", "top_above_the_reactants_eV": {"covered": {"rev-vdW-DF2": 0.19, "r²SCAN+rVV10": 0.2, "optB88-vdW": 0.19, "RPBE": 0.21, "range": "0.02 eV, 10% of their mean size (0.01 eV without RPBE)"}, "clean": {"rev-vdW-DF2": 0.35, "r²SCAN+rVV10": 0.37, "optB88-vdW": 0.34, "RPBE": 0.48}}, "top_above_the_free_molecule_eV": {"covered": {"rev-vdW-DF2": -3.36, "r²SCAN+rVV10": -3.85, "optB88-vdW": -3.31, "RPBE": -1.94, "range": "1.91 eV, 61% of their mean size (0.54 eV without RPBE)", "signs": "agree"}, "clean": {"rev-vdW-DF2": -4.58, "r²SCAN+rVV10": -5.23, "optB88-vdW": -4.53, "RPBE": -3.08}}, "top_above_the_products_eV": {"covered": {"rev-vdW-DF2": 0.57, "r²SCAN+rVV10": 0.59, "optB88-vdW": 0.56, "RPBE": 0.62, "range": "0.06 eV, 10% of their mean size (0.03 eV without RPBE)"}, "clean": {"rev-vdW-DF2": 1.1, "r²SCAN+rVV10": 1.21, "optB88-vdW": 1.1, "RPBE": 0.88}}, "reaction_energy_eV": {"covered": {"rev-vdW-DF2": -0.38, "r²SCAN+rVV10": -0.39, "optB88-vdW": -0.38, "RPBE": -0.4, "range": "0.02 eV, 5% of their mean size (0.01 eV without RPBE)", "signs": "agree"}, "clean": {"rev-vdW-DF2": -0.76, "r²SCAN+rVV10": -0.84, "optB88-vdW": -0.76, "RPBE": -0.4}}, "rise_of_the_top_from_the_clean_face_eV": {"rev-vdW-DF2": 1.23, "r²SCAN+rVV10": 1.38, "optB88-vdW": 1.22, "RPBE": 1.14, "range": "0.24 eV, 19% of their mean size (0.16 eV without RPBE)", "signs": "agree"}, "rates": {"about": "By transition-state theory, at kT/h over the highest in free energy of the top and the two sides, with no tunnelling, diffusion or count of equivalent paths. Where two fragments meet, a constant is per site, and is to be multiplied by both coverages. The adsorbate's atoms vibrate harmonically on a rigid slab, with imaginary modes and those under 50 cm⁻¹ raised to that, which understates the entropy of what is loosely bound. They leave out the layer's own vibrations and the entropy of its arrangements.", "°C": [200, 300, 400], "forward": {"rev-vdW-DF2_zero_point_change_to_the_top_eV": -0.02, "rev-vdW-DF2_prefactor_over_the_top_at_300_°C_per_s": "5.7e+12", "log10_rate_constant_per_s": {"rev-vdW-DF2": [10.9, 11.2, 11.5], "r²SCAN+rVV10": [10.7, 11.1, 11.4], "optB88-vdW": [10.9, 11.3, 11.5], "RPBE": [10.6, 11.0, 11.3], "range": [0.3, 0.3, 0.2], "range_without_RPBE": [0.2, 0.2, 0.1]}}, "backward": {"rev-vdW-DF2_zero_point_change_to_the_top_eV": -0.02, "rev-vdW-DF2_prefactor_over_the_top_at_300_°C_per_s": "3.7e+12", "log10_rate_constant_per_s": {"rev-vdW-DF2": [6.6, 7.7, 8.4], "r²SCAN+rVV10": [6.4, 7.5, 8.3], "optB88-vdW": [6.7, 7.8, 8.5], "RPBE": [6.2, 7.3, 8.1], "range": [0.5, 0.5, 0.4], "range_without_RPBE": [0.3, 0.3, 0.2]}}, "from_the_gas": {"about": "Of an ideal gas that is trapped at every collision, and then either leaves or takes this step, on 15 sites a nm². It assumes a free way to where the path begins, which may be a ready hole in the layer, so the real chance may be orders of magnitude lower.", "collisions_per_site_and_s_at_10_Pa": [6600.0, 6000.0, 5500.0], "log10_chance_per_collision_if_the_way_in_is_free": {"rev-vdW-DF2": [0.0, 0.0, 0.0], "r²SCAN+rVV10": [0.0, 0.0, 0.0], "optB88-vdW": [0.0, 0.0, 0.0], "RPBE": [0.0, 0.0, 0.0], "range": [0.0, 0.0, 0.0], "range_without_RPBE": [0.0, 0.0, 0.0]}}}, "in_rev-vdW-DF2": {"apart": {"RuO3*": "Ru to 3 Ru; O to 2 Ru; O to 1 Ru", "RuO2*": "Ru to 3 Ru; O to 1 Ru", "O*": "O to 3 Ru"}, "along_the_path": {"before": {"eV_against_the_top_on_the_structures_mesh": -0.18, "parting_Ru1–O2_Å": 1.94, "bonded": "Ru to 3 Ru; O to 2 Ru; O to 1 Ru"}, "top": {"eV_against_the_top_on_the_structures_mesh": 0.0, "parting_Ru1–O2_Å": 2.33, "bonded": "Ru to 3 Ru; O to 3 Ru; O to 1 Ru"}, "after": {"eV_against_the_top_on_the_structures_mesh": -0.17, "parting_Ru1–O2_Å": 2.86, "bonded": "Ru to 3 Ru; O to 3 Ru; O to 1 Ru"}}, "at_the_top": {"bonds_to_the_slab_Å": {"Ru1–Ru(s)": [2.52, 2.63, 2.9], "O2–Ru(s)": [1.97, 2.06, 2.31], "O4–Ru(s)": [1.98]}, "own_bonds_Å": {"Ru1–O2": 2.33, "Ru1–O3": 1.67, "Ru1–O4": 1.82}, "bader_charge_e": -0.95, "bader_charges_e": {"Ru1": 1.25, "O2": -0.82, "O3": -0.6, "O4": -0.78}, "work_function_eV": {"the_layer_alone": 5.84, "with_it": 6.12}, "wavenumbers_cm-1": "214i 83 92 141 149 210 244 359 438 522 648 945", "to_the_nearest_spectators_Å": ["O2–N(l) 2.84", "O2–N(l) 2.88", "Ru1–N(l) 3.15"], "structure_Å": "Ru1 0.00 0.00 2.08; O2 1.39 1.70 1.31; O3 -1.11 0.31 3.28; O4 1.47 -1.06 1.87; Ru(s) -1.18 -1.06 -0.02; Ru(s) 1.56 -1.10 -0.10; Ru(s) 0.14 1.21 -0.12; Ru(s) 2.86 1.22 -0.05; Ru(s) 1.56 3.57 -0.04; N(l) 4.18 2.15 1.06; N(l) 0.15 4.29 1.02; N(l) -1.17 -2.72 1.00"}}, "doubts": ["The barrier to getting through the layer from the gas has no estimate here, and may be what limits this step."], "run_times": ["a search for a fragment's layers with the learned potential PET-MAD (84 atoms): 798 s on 16 vCPUs (AMD EPYC).", "anneals by molecular dynamics, and relaxations with a learned potential, and not DFT (70 atoms): 89 s on one shared H100.", "relaxations with a learned potential, and not DFT (70 atoms): 1 s on one shared H100.", "rev-vdW-DF2 relaxation of a slab in our DFT code, 4 runs (70 atoms): 25 to 33 s each on 16 vCPUs (AMD EPYC).", "rev-vdW-DF2 single point on a slab in our DFT code, with a search for lower electronic states, 3 runs (70 to 74 atoms): 19 to 288 s each on 16 vCPUs (AMD EPYC).", "a search for a fragment's poses with the learned potential PET-MAD (68 atoms): 134 s on 16 vCPUs (AMD EPYC).", "a search for a step's saddles with the learned potential PET-MAD, 2 runs (68 to 74 atoms): 539 to 1,130 s each on 16 vCPUs (AMD EPYC, Intel Xeon).", "a search for a fragment's poses among spectators with the learned potential PET-MAD (74 atoms): 208 s on 16 vCPUs (Intel Xeon).", "rev-vdW-DF2 search for a saddle and its ends in our DFT code, with the learned potential PET-MAD choosing the steps (74 atoms): 750 s on 16 vCPUs (AMD EPYC).", "r²SCAN+rVV10 single point on a slab in our DFT code, with a search for lower electronic states, 2 runs (70 to 74 atoms): 133 to 400 s each on 16 vCPUs (AMD EPYC, Intel Xeon).", "optB88-vdW single point on a slab in our DFT code, with a search for lower electronic states, 2 runs (70 to 74 atoms): 35 to 59 s each on 16 vCPUs (AMD EPYC).", "RPBE single point on a slab in our DFT code, with a search for lower electronic states, 2 runs (70 to 74 atoms): 33 to 45 s each on 16 vCPUs (AMD EPYC).", "rev-vdW-DF2 force constants of an adsorbate by finite differences in our DFT code (74 atoms): 491 s on 16 vCPUs (Intel Xeon)."]}